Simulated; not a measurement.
{"formula": "La2Ir2Zn3", "space_group": "C2/m", "property": "Mössbauer parameters", "of": {"nucleus": "193Ir"}, "method": {"name": "r²SCAN", "program": "dft", "known_error": "These runs use's own PAW data, which differ from the ground state's."}, "notes": ["Spin–orbit coupling is left out, which can move the gradients at and beside Ir. In our tests it moved some heavy elements' by next to nothing, and Bi's in Bi₂Se₃ by over half."], "structure": {"cell": {"a": 10.13, "b": 4.127, "c": 7.43, "beta": 114.09}, "sites": [["La", "4i", 0.358, 0, 0.2359], ["Ir", "4i", 0.3689, 0, 0.8048], ["Zn", "2a", 0, 0, 0], ["Zn", "4i", 0.1504, 0, 0.4424]], "relaxed_in": "r²SCAN", "starting_structure": "a calculated one from the Alexandria database"}, "values": {"sites": {"Ir": {"isomer_shift_mm_per_s": 1.07, "quadrupole_splitting_mm_per_s": 6.03, "Vzz_1e21_V_per_m2": 36.5, "asymmetry": 0.66, "Vzz_axis": "at 80° to its shortest bond (to Zn)"}}}, "ground_state": {"method": "r²SCAN", "program": "dft", "energy_above_hull_meV_per_atom": 16, "magnetic_order": "none"}, "notes_on_the_results": {"notes": ["The parameters are for atoms at rest. Velocities are for the γ ray of 73 keV. The splitting has the sign of eQVzz, for the ground level's tabulated quadrupole moment Q of +751 mb (Stone, IAEA, INDC(NDS)-0833, 2021).", "By Löwdin's projections in the DFT code, Ir's d orbitals hold 8.33 electrons, and dxy + dx²−y² − (dxz + dyz)/2 − dz² is 0.00, with z along the axis of Vzz. These counts move charge from anions to cations, so they compare only between sites with like neighbours, and to about 0.03 electron. A positive imbalance makes Vzz more positive, but uneven p orbitals, which aren't counted, often outweigh it.", "The isomer shift is against Ir metal, from the density at the nucleus by a straight line that is fitted to the measured shifts of 7 sites. So few sites make the known error itself unsure, and five of them are complex ions, which we calculated in salts of our own choice."]}, "run_times": {"this_property": ["r²SCAN single point with electric field gradients (7 atoms, 2,800 k-points): 38 s on 16 vCPUs (Intel Xeon).", "r²SCAN single point with electric field gradients on a coarser k-mesh as a check (7 atoms, 1,470 k-points): 57 s on 4 vCPUs (Intel Xeon).", "r²SCAN single point (7 atoms, 735 k-points): 15 s on 16 vCPUs (AMD EPYC).", "Together these used 18 vCPU-minutes."]}}